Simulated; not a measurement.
{"guest": "Cl", "face": "CoSi(100)", "about": "Cl in place of Co, from the face inwards. That bears on whether it gathers at the face of a growing film of CoSi, or is buried in it. The face was cut from the crystal with a = 4.42 Å, with Co and Si outermost. In r²SCAN+rVV10 a thinner clean slab has a lower magnetic state, which isn't used.", "method": "Plane-wave PAW DFT in VASP 6.6.1, with its usual datasets at 450 eV. rev-vdW-DF2 made the structures, from the proposals of the learned potential PET-MAD. RPBE, BEEF-vdW and r²SCAN+rVV10 are single points on those, with all lengths scaled to each one's own lattice. The face is an ideal one, in a small cell with no other defect, and energies are electronic unless they say otherwise. The slab is Co40Si40, 9.7 Å thick with its lowest 24 atoms held, in a cell of 0.78 nm² by 23.3 Å. Its k-mesh is 3×3 for structures and 4×4 shifted for energies, which are extrapolated from a Gaussian smearing of 0.2 eV, and have a dipole correction. The slab's runs have no spin, and each state was tested for a magnet from one start in rev-vdW-DF2. Against rev-vdW-DF2's, lengths are +0.9% in RPBE, +0.3% in BEEF-vdW, -0.9% in r²SCAN+rVV10. The guest is counted from HCl less ½ H2, in the gas, and the atom that it replaces from ferromagnetic solid Co, which needn't be in equilibrium with this compound.", "search": "One Co atom was replaced in each of 4 of its planes. At each site, PET-MAD relaxed 32 starts up to 1.5 Å off the site, and DFT the lowest one or two that stayed within 2.4 Å of it and left the other atoms on theirs. Any structure in which whole planes of the film had slid was set aside, even if lower, since these values are for the unfaulted film. The guest may be lower between the atoms, on top of the face, or where a neighbour has filled the site, none of which is sought here, and nor is any barrier.", "known_errors": ["Our check against measurements, mostly quoted ones, had only lone atoms in pure metals, with no halogen and only two on a lattice site. It added the interstitials' zero-point energies. For the deepest H's energy against the enthalpy of solution in the bulk, in 14 cases (H), rev-vdW-DF2 was off by a mean 0.11 eV (24% of their mean size), and by 21% in the changes between them, which met our mark. The first figure is 42% in RPBE, 52% in BEEF-vdW and 23% in r²SCAN+rVV10. For the face's state against the deepest, beside the enthalpy of segregation, in 15 cases (C, S, Si and H), rev-vdW-DF2 was off by a mean 0.29 eV (23% of their mean size), and by 56% in the changes between them, which missed our mark. The first figure is 25% in RPBE, 25% in BEEF-vdW and 30% in r²SCAN+rVV10. Those on a lattice site were off by 0.70 eV (50%) and 0.75 eV (79%), against measurements that we had marked beforehand as weak.", "In random samples, the differences between a case's states and tops moved by a mean 0.01 eV (1% of their mean size) and at most 0.10 eV, in 174 cases, with two more k-points each way in rev-vdW-DF2. Lone atoms' formation energies then moved by a mean 0.01 eV (1% of their mean size) and at most 0.14 eV, in 171 cases. The Bader charges' grid wasn't tested.", "Our DFT code, a second code with its own datasets, differed on the energies between states and tops by a mean 0.02 eV (1% of their mean size) and at most 0.14 eV, in 122 cases, and in r²SCAN+rVV10 by a mean 0.02 eV (1% of their mean size) and at most 0.15 eV, in 122 cases. It didn't repeat the formation energies.", "On lattice sites, a larger slab moved those differences in rev-vdW-DF2 by a mean 0.11 eV (13% of their mean size) and at most 0.53 eV, in 18 cases, and the formation energies by a mean 0.09 eV (5% of their mean size) and at most 0.59 eV, in 20 cases.", "Between the atoms, a larger slab moved those differences in rev-vdW-DF2 by a mean 0.08 eV (4% of their mean size) and at most 0.37 eV, in 9 cases, and the formation energies by a mean 0.05 eV (4% of their mean size) and at most 0.20 eV, in 9 cases.", "With three times the starts, on the same potential, 1 of 119 states and 1 of 15 tops were new or over 0.05 eV lower."], "sites": [{"site_under_the_outermost_atoms_Å": 0.1, "outcome": "No minimum was found with the guest on that site. DFT's starts ended 3 with the guest over 2.4 Å from the site."}, {"site_under_the_outermost_atoms_Å": 0.9, "outcome": "No minimum was found with the guest on that site. DFT's starts ended 2 with the guest over 2.4 Å from the site."}, {"site_under_the_outermost_atoms_Å": 3.0, "the_guest_lies": "beside or over the vacancy, rather than in it", "formation_energy_eV": {"rev-vdW-DF2": 5.07, "RPBE": 5.79, "BEEF-vdW": 5.6, "r²SCAN+rVV10": 5.61, "range": "0.72 eV, 13% of their mean size", "signs": "agree"}, "energy_over_that_at_4.3_Å_eV": {"rev-vdW-DF2": -1.28, "RPBE": -1.16, "BEEF-vdW": -1.17, "r²SCAN+rVV10": -1.42, "range": "0.26 eV, 21% of their mean size", "signs": "agree"}, "in_rev-vdW-DF2": {"move_off_the_site_Å": 0.86, "height_over_the_clean_face's_outermost_atoms_Å": -2.27, "nearest_neighbours_Å": {"Co": [2.21, 2.32], "Si": [2.41, 2.42, 2.44, 2.61]}, "bader_charge_e": -0.76, "largest_move_of_a_film_atom_Å": 0.9, "it_and_its_neighbours_Å": "Cl 0.00 0.00 -2.27; Co 0.77 -1.57 -0.92; Co -1.36 1.88 -2.13; Si 0.92 2.11 -2.96; Si -2.40 -0.31 -2.18; Si 2.42 -0.25 -2.05; Si -0.05 0.82 0.21"}}, {"site_under_the_outermost_atoms_Å": 4.3, "the_guest_lies": "in the site", "formation_energy_eV": {"rev-vdW-DF2": 6.35, "RPBE": 6.95, "BEEF-vdW": 6.77, "r²SCAN+rVV10": 7.04, "range": "0.69 eV, 10% of their mean size", "signs": "agree"}, "in_rev-vdW-DF2": {"move_off_the_site_Å": 0.67, "height_over_the_clean_face's_outermost_atoms_Å": -4.33, "nearest_neighbours_Å": {"Si": [2.18, 2.46, 2.47, 2.54, 2.64], "Co": [2.25, 2.48]}, "bader_charge_e": -0.88, "largest_move_of_a_film_atom_Å": 0.44, "it_and_its_neighbours_Å": "Cl 0.00 0.00 -4.33; Si 0.96 -1.96 -4.29; Co -1.44 -1.49 -5.22; Si -0.11 -0.27 -6.78; Si -0.09 -0.17 -1.88; Co 2.06 -0.24 -2.98; Si 2.28 0.61 -5.28; Si -2.42 0.66 -5.14"}}], "doubts": ["Some of these results are doubtful; see the notes after them."], "notes_on_the_results": {"doubts": ["The clean slab may be a magnet, as its test with spin gave no usable energy.", "The state at 4.3 Å isn't the lowest that was found. A structure with one of the film's atoms moved by over 1.5 Å lies 0.83 eV lower, in rev-vdW-DF2 on the structures' mesh, and such structures weren't sought for themselves."]}, "run_times": ["rev-vdW-DF2 single points on a crystal at several volumes in VASP, 2 runs (2 to 8 atoms): 432 to 525 s each on 16 vCPUs (AMD EPYC).", "RPBE single points on a crystal at several volumes in VASP, 2 runs (2 to 8 atoms): 76 to 93 s each on 16 vCPUs (AMD EPYC).", "BEEF-vdW single points on a crystal at several volumes in VASP, 2 runs (2 to 8 atoms): 399 to 598 s each on 16 vCPUs (AMD EPYC).", "r²SCAN+rVV10 single points on a crystal at several volumes in VASP, 2 runs (2 to 8 atoms): 214 to 354 s each on 16 vCPUs (AMD EPYC).", "a search with the learned potential PET-MAD, 5 runs (80 atoms): 114 to 162 s each on 16 vCPUs (AMD EPYC, Intel Xeon).", "rev-vdW-DF2 relaxation of a slab in VASP, with the learned potential PET-MAD choosing the steps, 11 runs (80 atoms): 930 to 5,404 s each on 16 vCPUs (AMD EPYC, Intel Xeon).", "rev-vdW-DF2 single point on a slab in VASP, with Bader's charges by critic2, 3 runs (80 atoms): 793 to 1,043 s each on 16 vCPUs (AMD EPYC).", "RPBE, BEEF-vdW and r²SCAN+rVV10 single points on a slab in VASP, 3 runs (80 atoms): 2,099 to 2,805 s each on 16 vCPUs (AMD EPYC, Intel Xeon).", "rev-vdW-DF2 test for spin in VASP, 3 runs (80 atoms): 3,585 to 13,394 s each on 16 vCPUs (AMD EPYC).", "rev-vdW-DF2 relaxation of a molecule, and its single points in four functionals, in VASP, 2 runs (2 atoms): 132 to 182 s each on 16 vCPUs (AMD EPYC)."]}